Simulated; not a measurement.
{"formula": "ZnAlAsS", "space_group": "R3m", "property": "point defect", "of": {"defect": "Si on Al's site"}, "method": {"name": "HSE06 supercell at one k-point, with the atoms held where r²SCAN left them after a search in PBEsol, and corrected for its size", "program": "VASP 6.6.1, with our DFT code for the band gap and the permittivities, and pydefect 0.10.1 for the correction", "known_error": "Twenty donors' levels were 0.13 eV from measured ones on average, but the eight deeper than 0.1 eV were 0.3 off and the worst 1.2."}, "notes": ["Charges from +1 to −1 were calculated, in a supercell of 48 atoms whose images lie 10.4 Å apart. There, at one mean-value k-point, away from Γ, VASP relaxed twelve defect structures with PBEsol, and then, with r²SCAN, the best at each charge that the defect held. A relaxation stops, often at its first step in the second functional, once it is predicted to gain under 4 meV more in the first or 8 meV in the second, and that gain is counted. One that runs out of steps may have up to 50 meV left. The size correction (after Kumagai and Oba) uses a static permittivity of 9.5 to 9.9 by axis.", "Only the nearest neighbours are listed, so longer bonds may be left out.", "A shallow level's depth isn't the hybrid's own, since the model takes its mass and permittivity from the study in r²SCAN.", "The remaining notes are on the crystal's structure and ground state.", "The gap in r²SCAN is typically 20 to 30% too narrow, by our tests."], "structure": {"cell": {"a": 3.932, "c": 19.068}, "sites": [["Zn", "3a", 0, 0, 0], ["Al", "3a", 0, 0, 0.4972], ["As", "3a", 0, 0, 0.8733], ["S", "3a", 0, 0, 0.3762]], "relaxed_in": "r²SCAN", "starting_structure": "a calculated one from the Alexandria database"}, "values": {"host_band_gap_eV": 2.27, "stable_charges": [1, 0], "transition_levels": [{"charges": "+1/0", "above_valence_band_eV": 2.24, "below_conduction_band_eV": 0.03, "kind": "shallow donor"}]}, "ground_state": {"method": "r²SCAN", "program": "our DFT code", "energy_above_hull_meV_per_atom": 3, "magnetic_order": "none"}, "notes_on_the_results": {"notes": ["VASP then ran HSE06 on three of the defect's structures and on the perfect cell, with the atoms held. Those are the states that were stable in r²SCAN or might become so, and the hybrid hasn't tested any other charge. The valence-band top is the perfect cell's highest level, moved by r²SCAN's step from its k-point to the true top, and the gap of 2.3 eV is HSE06's by our DFT code.", "As the Fermi level rises through the gap, the defect's charge goes from +1 to 0. (+1/0) is shallow: no deeper state of its electron was found, and a hydrogen-like model with a calculated band mass of 0.21 free-electron masses binds it by roughly 0.03 eV. No negative state was found to be stable in the gap (though the crossing (+1/−1) lies only 0.14 eV inside the conduction band).", "Counting from the valence-band top, the study from r²SCAN's energies, in the same gap, has (+1/0) shallow, about 0.03 eV from the conduction-band bottom by a hydrogen-like model.", "At a charge of +1, it has 1 S at 2.22 Å and 3 As at 2.35 Å, where Al had 1 S at 2.31 Å and 3 As at 2.41 Å."]}, "run_times": {"this_property": ["Our DFT code, r²SCAN single point (4 atoms, 108 k-points): 5 s on 4 vCPUs (AMD EPYC).", "Our DFT code, HSE06 single point (4 atoms, 108 k-points): 8 s on 16 vCPUs (AMD EPYC).", "Our DFT code, r²SCAN single point with band energies (4 atoms, 256 k-points, bands at 4 k-points): 6 s on 4 vCPUs (AMD EPYC).", "Our DFT code, r²SCAN DFPT Γ-point phonons, permittivity and Born charges with their ground state (4 atoms, 196 k-points, further k-points of its own for the field's response): 27 s on 4 vCPUs (AMD EPYC).", "pydefect, finite-size charge corrections, 16 runs: 2 to 4 s each on 4 vCPUs, summing to 35 s.", "Its runs, timed or not, include those on the perfect crystal, and the semilocal search for the defect's structures."]}}